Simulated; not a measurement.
{"formula": "Sc6GaAl", "space_group": "P4/mmm", "property": "electric field gradients and quadrupole couplings", "method": {"name": "r²SCAN", "program": "dft", "known_error": "In our tests on 74 crystals, none a known magnet or with a U, 83 quadrupole couplings lay typically 10% from the measured ones, but small ones can be far off, and in four salts with nearly degenerate d orbitals Fe's Mössbauer splittings were mostly 1.6 to 3 times too large."}, "notes": ["The gradients are for atoms at rest. Vzz is the tensor's principal value of largest size. A coupling is the size of eQVzz/h, for the isotope's tabulated quadrupole moment Q (Stone, IAEA, INDC(NDS)-0833, 2021). A site's number counts its element's sites in the structure's order.", "The gradients are those of the magnetic state, whose order, uneven filling of the orbitals or slight distortion can give a site a gradient or an asymmetry that the structure's symmetry forbids. Where it makes a site's atoms differ, the largest is given. An NQR line leaves out the hyperfine field of that order, which would split it.", "The remaining notes are on the crystal's structure and ground state.", "r²SCAN can give a metal moments that are too large, or that the real one lacks, and can choose the wrong order."], "caution": "Some of these results are doubtful; see the notes after them.", "structure": {"cell": {"a": 4.415, "c": 8.833}, "sites": [["Sc", "1a", 0, 0, 0], ["Sc", "1b", 0, 0, 0.5], ["Sc", "4i", 0, 0.5, 0.2476], ["Ga", "1c", 0.5, 0.5, 0], ["Al", "1d", 0.5, 0.5, 0.5]], "relaxed_in": "r²SCAN", "starting_structure": "a calculated one from the Alexandria database"}, "values": {"sites": {"Sc1": {"Vzz_1e21_V_per_m2": -1.44, "asymmetry": 0.0, "isotope": "45Sc", "quadrupole_coupling_size_MHz": 7.66, "highest_NQR_line_MHz": 1.64}, "Sc2": {"Vzz_1e21_V_per_m2": -0.78, "asymmetry": 0.0, "isotope": "45Sc", "quadrupole_coupling_size_MHz": 4.15, "highest_NQR_line_MHz": 0.889}, "Sc3": {"Vzz_1e21_V_per_m2": -1.09, "asymmetry": 0.01, "isotope": "45Sc", "quadrupole_coupling_size_MHz": 5.78, "highest_NQR_line_MHz": 1.24}, "Ga": {"Vzz_1e21_V_per_m2": 0.23, "asymmetry": 0.0, "isotope": "69Ga", "quadrupole_coupling_size_MHz": 0.959, "highest_NQR_line_MHz": 0.48}, "Al": {"Vzz_1e21_V_per_m2": -0.09, "asymmetry": 0.0, "Vzz_axis": "along c", "isotope": "27Al", "quadrupole_coupling_size_MHz": 0.325, "highest_NQR_line_MHz": 0.097}}}, "ground_state": {"method": "r²SCAN", "program": "dft", "energy_above_hull_meV_per_atom": 45, "magnetic_order": "ferromagnetic"}, "notes_on_the_results": {"notes": ["By Löwdin's projections, Al's p orbital along the axis of Vzz holds 0.98 electrons, and the two across it 0.97 each on average. These counts move charge from anions to cations, so they compare only between sites with like neighbours, and to about 0.03 electron. In our tests an imbalance of under 0.2 electron followed the gradient poorly.", "At Sc1, Sc2, Sc3 and Ga, a coarser mesh of k-points may change the gradient by up to a quarter, or by 0.04 × 10²¹ V/m² where it is small."]}, "run_times": {"this_property": ["r²SCAN single point with electric field gradients, 2 runs (8 atoms, spin-polarised): 22 s (2,366 k-points) and 23 s (1,000 k-points) on 16 vCPUs (AMD EPYC).", "r²SCAN single point (8 atoms, 512 k-points, spin-polarised): 73 s on 4 vCPUs (AMD EPYC).", "Together these used 17 vCPU-minutes."]}}